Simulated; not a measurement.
{"formula": "MgAl2O4", "space_group": "Fd-3m", "property": "a dopant's or impurity's charge states, levels and formation energy", "of": {"defect": "W on Mg's site"}, "series": ["Guests on Mg's site in MgAl2O4 (Fd-3m)", "W on Mg's site in different crystals"], "results": {"r²SCAN": {"method": {"name": "r²SCAN supercell at one k-point, searched from several starting structures in PBEsol, corrected for its size, and set against HSE06's band edges, with the energies of the states that are stable or nearly so from a larger supercell of 182 atoms", "program": "VASP 6.6.1 for the supercells and the alignment of the band edges, and our DFT code for the host's permittivities, gap in HSE06 and competing phases, with our own scripts for the search, the relaxations and the size correction", "known_error": "As it's run here, against 33 measured levels of 4d and 5d metals on a site (21 in Si or Ge), this method was 0.18 eV off on average, or 14% of the gap (35% at worst), and mostly too high, where guessing mid-gap is 26% off. Any that it didn't find in the gap (5) count as at its edge. That passed our mark. The tests of the method as it's run here weren't blind: the calculation, and our rules for which values count, were refined after results on those cases had been seen, though nothing was fitted to them. Formation energies were checked only for 8 interstitial 3d metals in Si, and were 0.43 eV (16%) from measured ones on average, and mostly too low.", "formation_energies": "They are VASP's, all lowered by 0.32 eV, which is our DFT code's difference from it on single points at a charge of +2, each with its own elements. That is because VASP's PAW files here are lighter. At a charge of +4 the shifted energy still lies about 0.33 eV above our DFT code's. The codes' difference can change with the guest's valence and bonds, so at another charge most of that shift may not apply."}, "values": {"host_band_gap_in_HSE06_eV": 7.18, "stable_charges": [4, 3, 2, 1, 0, -1, -2], "transition_levels": [{"charges": "+4/+3", "above_valence_band_eV": 1.81, "below_conduction_band_eV": 5.37}, {"charges": "+3/+2", "above_valence_band_eV": 2.33, "below_conduction_band_eV": 4.85}, {"charges": "+2/+1", "above_valence_band_eV": 4.5, "below_conduction_band_eV": 2.68}, {"charges": "+1/0", "above_valence_band_eV": 5.44, "below_conduction_band_eV": 1.74}, {"charges": "0/-1", "above_valence_band_eV": 6.46, "below_conduction_band_eV": 0.72}, {"charges": "-1/-2", "above_valence_band_eV": 6.55, "below_conduction_band_eV": 0.64}], "formation_energy_with_fermi_level_at_valence_band_top_eV": {"+4": -8.14, "+3": -6.33, "+2": -4.0, "+1": 0.51, "0": 5.95, "-1": 12.4, "-2": 18.95, "-3": 26.88}, "formation_energy_with_fermi_level_in_mid_gap_eV": 3.18, "growth_for_these_energies": {"favours_the_defect": "most", "chemical_potentials_from_elements_at_0_K_eV": {"W": 0.0, "Mg": -3.01}, "in_equilibrium_with": ["elemental W", "solid MgWO₄ from the Materials Project", "solid Al₂O₃ from the Materials Project"]}, "unpaired_electrons": {"+4": 0, "+3": 1, "+2": 2, "+1": 3, "0": 4, "-1": null, "-2": 4}, "capture_of_a_carrier": {"charge_before": 1, "captures": "hole", "zero_phonon_line_eV": 4.51, "relaxation_energy_eV": 1.69, "mean_phonon_energy_meV": 64, "huang_rhys_factor": 26.2, "classical_barrier_to_nonradiative_capture_eV": 1.18, "emission_peak_if_radiative_eV": 2.82, "emission_width_at_300_K_eV": 0.84}}, "bader_charges": {"method": "Bader's partition of r²SCAN's density in our DFT code, on VASP's structures and spins, in units of e. They are usually much smaller than formal charges.", "by_the_cell's_charge": {"+4": {"guest": 3.03, "atom_that_it_replaces": 1.75, "nearest_neighbours": [{"element": "O", "count": 4, "mean_charge": -1.26, "in_the_perfect_crystal": -1.73}]}, "+3": {"guest": 2.69, "atom_that_it_replaces": 1.75, "nearest_neighbours": [{"element": "O", "count": 4, "mean_charge": -1.38, "in_the_perfect_crystal": -1.73}]}, "+2": {"guest": 2.33, "atom_that_it_replaces": 1.75, "nearest_neighbours": [{"element": "O", "count": 4, "mean_charge": -1.49, "in_the_perfect_crystal": -1.73}]}, "+1": {"guest": 1.84, "atom_that_it_replaces": 1.75, "nearest_neighbours": [{"element": "O", "count": 4, "mean_charge": -1.56, "in_the_perfect_crystal": -1.73}]}, "0": {"guest": 1.35, "atom_that_it_replaces": 1.75, "nearest_neighbours": [{"element": "O", "count": 4, "mean_charge": -1.63, "in_the_perfect_crystal": -1.73}]}, "−1": {"guest": 0.7, "atom_that_it_replaces": 1.75, "nearest_neighbours": [{"element": "O", "count": 4, "mean_charge": -1.63, "in_the_perfect_crystal": -1.73}]}, "−2": {"guest": 0.16, "atom_that_it_replaces": 1.75, "nearest_neighbours": [{"element": "O", "count": 4, "mean_charge": -1.67, "in_the_perfect_crystal": -1.73}]}}}, "second_code": {"method": "Our DFT code repeated the stable states in r²SCAN as single points on VASP's structures and spins, with its own PAW files and its own energies of the elements. It then searched each for a lower electronic state, with the spin free and the atoms held. The structures, the band edges, any change in a larger supercell and any hydrogen-like estimate are taken from the first calculation, so those aren't checked.", "levels_above_valence_band": {"(+4/+3)": {"VASP_eV": 1.81, "dft_eV": 1.99, "difference_as_percent_of_the_gap": 2.5}, "(+3/+2)": {"VASP_eV": 2.33, "dft_eV": 2.48, "difference_as_percent_of_the_gap": 2.1}, "(+2/+1)": {"VASP_eV": 4.5, "dft_eV": 4.55, "difference_as_percent_of_the_gap": 0.6}, "(+1/0)": {"VASP_eV": 5.44, "dft_eV": 5.53, "difference_as_percent_of_the_gap": 1.3}, "(0/−1)": {"VASP_eV": 6.46, "dft_eV": 6.46, "difference_as_percent_of_the_gap": 0.0}, "(−1/−2)": {"VASP_eV": 6.55, "dft_eV": 6.55, "difference_as_percent_of_the_gap": 0.1}}, "formation_energy_from_the_elements_in_mid_gap": {"VASP_eV": 6.52, "dft_eV": 6.2, "difference_as_percent": -5.0}, "search_by_charge": {"+4": "It found no state more than 0.05 eV lower.", "+3": "It found no state more than 0.05 eV lower.", "+2": "It found no state more than 0.05 eV lower.", "+1": "It found no state more than 0.05 eV lower.", "0": "It found no state more than 0.05 eV lower.", "−1": "It found no state more than 0.05 eV lower.", "−2": "It found no state more than 0.05 eV lower."}}, "g0w0": {"method": "Our DFT code ran G₀W₀ from r²SCAN, without spin–orbit coupling, on the host's own cell, with a k-mesh of 3×3×3, and on the defect's closed shells, with the supercell's 84 sites and one k-point. A closed shell's quasiparticle gives the level with the atoms held, and our own code corrects that for the cell's size, taking its charge as a point. VASP's energy of the relaxation that follows is added where an electron leaves, and subtracted where one arrives. A level that takes several electrons at once is the mean of its steps. These levels weren't converged in the cell's size or checked against measurements, and a d or f level can depend strongly on the functional from which G₀W₀ starts.", "host's_gap_eV": 8.76, "levels": {"(+4/+3)": {"r²SCAN's_level_as_percent_of_HSE06's_gap": 25, "G₀W₀'s_level_above_its_valence_band_eV": 2.4, "as_percent_of_its_gap": 27, "steps": [{"from_charge": 4, "to_charge": 3, "G₀W₀'s_level_with_the_atoms_held_eV": 3.74, "r²SCAN's_relaxation_energy_eV": 1.27, "change_in_a_larger_supercell_eV": -0.06}]}}}}, "HSE06": {"method": {"name": "HSE06 supercell at one k-point, with the atoms relaxed from where r²SCAN left them after a search in PBEsol, and also from where the other hybrid did, and corrected for its size, with r²SCAN's changes of energy in a larger supercell of 182 atoms", "program": "Our DFT code, after the semilocal runs in VASP 6.6.1, with our own scripts for the search, the relaxations and the size correction", "known_error": "As it's run here, against 33 measured levels of 4d and 5d metals on a site (21 in Si or Ge), this method was 0.12 eV off on average, or 10% of the gap (32% at worst), and mostly too high, where guessing mid-gap is 26% off. Any that it didn't find in the gap (6) count as at its edge. That passed our mark. The tests of the method as it's run here weren't blind: the calculation, and our rules for which values count, were refined after results on those cases had been seen, though nothing was fitted to them."}, "values": {"host_band_gap_eV": 7.18, "stable_charges": [4, 3, 2, 1, 0, -2], "further_charges_may_be_stable": true, "transition_levels": [{"charges": "+4/+3", "above_valence_band_eV": 1.77, "below_conduction_band_eV": 5.41}, {"charges": "+3/+2", "above_valence_band_eV": 2.35, "below_conduction_band_eV": 4.84}, {"charges": "+2/+1", "above_valence_band_eV": 4.4, "below_conduction_band_eV": 2.78}, {"charges": "+1/0", "above_valence_band_eV": 5.42, "below_conduction_band_eV": 1.76}, {"charges": "0/-2", "above_valence_band_eV": 6.43, "below_conduction_band_eV": 0.75}], "capture_of_a_carrier": {"charge_before": 1, "captures": "hole", "zero_phonon_line_eV": 4.4, "relaxation_energy_eV": 1.72, "mean_phonon_energy_meV": 65, "huang_rhys_factor": 26.4, "classical_barrier_to_nonradiative_capture_eV": 1.04, "emission_peak_if_radiative_eV": 2.68, "emission_width_at_300_K_eV": 0.85}}}, "DD-RSH-CAM": {"method": {"name": "DD-RSH-CAM supercell at one k-point, with the atoms relaxed from where r²SCAN left them after a search in PBEsol, and corrected for its size, with r²SCAN's changes of energy in a larger supercell of 182 atoms", "program": "Our DFT code, after the semilocal runs in VASP 6.6.1, with our own scripts for the search, the relaxations and the size correction", "known_error": "As it's run here, against 31 measured levels of 4d and 5d metals on a site (21 in Si or Ge), this method was 0.17 eV off on average, or 13% of the gap (32% at worst), and mostly too high, where guessing mid-gap is 25% off. Any that it didn't find in the gap (6) count as at its edge. That passed our mark. It gave no value for 2 more. The tests of the method as it's run here weren't blind: the calculation, and our rules for which values count, were refined after results on those cases had been seen, though nothing was fitted to them."}, "values": {"host_band_gap_eV": 9.23, "stable_charges": [4, 3, 2, 1, 0, -2], "further_charges_may_be_stable": true, "transition_levels": [{"charges": "+4/+3", "above_valence_band_eV": 3.01, "below_conduction_band_eV": 6.22}, {"charges": "+3/+2", "above_valence_band_eV": 3.45, "below_conduction_band_eV": 5.79}, {"charges": "+2/+1", "above_valence_band_eV": 5.76, "below_conduction_band_eV": 3.48}, {"charges": "+1/0", "above_valence_band_eV": 6.76, "below_conduction_band_eV": 2.48}, {"charges": "0/-2", "above_valence_band_eV": 7.93, "below_conduction_band_eV": 1.31}], "capture_of_a_carrier": {"charge_before": 1, "captures": "hole", "zero_phonon_line_eV": 5.76, "relaxation_energy_eV": 1.85, "mean_phonon_energy_meV": 67, "huang_rhys_factor": 27.5, "classical_barrier_to_nonradiative_capture_eV": 2.07, "emission_peak_if_radiative_eV": 3.91, "emission_width_at_300_K_eV": 0.89}}}}, "agreement": "The functionals r²SCAN, HSE06 and DD-RSH-CAM agree that this defect can turn positive (a donor level) or negative (an acceptor level), but not on its charges: in r²SCAN it is stable at a charge of +4, +3, +2, +1, 0, −1 and −2; in HSE06 and DD-RSH-CAM at +4, +3, +2, +1, 0 and −2. A level counts here however deep it is, and needn't dope the crystal. Further charges may be stable in HSE06 and DD-RSH-CAM. Of the levels that can be compared, (+4/+3) differs most: r²SCAN, HSE06 and DD-RSH-CAM put it 25%, 25% and 33% of the way up their gaps, and differ by 8% of the gap. These results aren't independent: the hybrids start from r²SCAN's structures and spins, or from each other's, and try no other charge, and r²SCAN takes HSE06's band edges. At a charge of −1 their spins differ, with a net moment of 3 μB in r²SCAN, 3 μB in HSE06 and 5 μB in DD-RSH-CAM.", "formation_energy_from_the_elements_in_mid_gap": {"about": "The guest comes from its element at 0 K, and any atom that it replaces returns to its own, so no compound limits their chemical potentials. The Fermi level is in the middle of HSE06's gap, and each method has its own lowest charge there. The elements have r²SCAN's structures and magnetic orders in each method, but for weak moments and moves worth under 0.05 eV, and any change that r²SCAN found in a larger supercell is added in each. Unless it's noted otherwise, the r²SCAN and rev-vdW-DF2 values are VASP's, shifted by our DFT code's difference from it on single points in r²SCAN. The HSE06 value comes from the same code and supercells as its levels, with no dispersion forces. The rev-vdW-DF2 value comes from single points in VASP on r²SCAN's structures and spins, at each charge within 0.5 eV of the lowest in r²SCAN. HSE06's and rev-vdW-DF2's formation energies haven't been checked against measurements. HSE06's value rests on elemental W, and a hybrid is poorly suited to a metal with partly filled d bands. The shift of VASP's values is 0.32 eV downwards.", "r²SCAN": {"program": "VASP, shifted towards our DFT code", "charge": 2, "energy_eV": 6.2}, "HSE06": {"program": "our DFT code", "charge": 2, "energy_eV": 6.23, "by_charge_with_fermi_level_at_valence_band_top_eV": {"+4": -5.07, "+3": -3.29, "+2": -0.95, "+1": 3.45, "0": 8.88, "−2": 21.74}}, "rev-vdW-DF2": {"program": "VASP, shifted towards our DFT code", "charge": 2, "energy_eV": 6.49}, "agreement": {"on_the_sign": "they agree", "spread_eV": 0.29, "spread_as_percent_of_the_mean_size": 5}}, "explaining_quantities": {"about": "These are for the first supercell, and the charges that came out stable, except those whose energy is only an estimate. Each functional relaxes from the last one's structure, and stops once it's predicted to gain under 8 meV more (16 in r²SCAN, after its first step), so distances may be a few hundredths of an Å off its own minimum, or still the last one's. One k-point can split bonds that should be equal, by as much as 6% for a soft centre in a narrow gap, and so a splitting of that size doesn't show a real distortion. A guest's move off its site may be false too. Orbitals are Kohn–Sham ones at the supercell's one k-point, which misses the band edges, and count from that functional's own valence-band top with no correction for the cell's charge, so they aren't transition levels. The nearest atoms needn't all be bonded.", "host_band_edges_on_r²SCAN's_structure_with_the_mean_potentials_aligned": {"r²SCAN": {"valence_band_top_eV": 0.0, "conduction_band_bottom_eV": 6.2}, "HSE06": {"valence_band_top_eV": -0.86, "conduction_band_bottom_eV": 6.32}}, "host_static_permittivity_in_r²SCAN_principal_values": [8.0, 8.0, 8.0], "r²SCAN": {"moments_and_shares": "within VASP's atomic spheres", "nearest_atoms_of_the_replaced_atom_Å": {"O": [1.94, 1.94, 1.94, 1.94]}, "by_charge": {"+4": {"nearest_atoms_Å": {"O": [1.78, 1.78, 1.78, 1.78]}, "guest_off_its_site_Å": 0.0, "largest_move_of_a_host_atom_Å": 0.17, "the_cell's_moment_μB": 0, "highest_filled_orbital": {"eV": -0.1, "percent_on_the_guest": 0}, "lowest_empty_orbital": {"eV": 2.77, "percent_on_the_guest": 72}}, "+3": {"nearest_atoms_Å": {"O": [1.85, 1.85, 1.85, 1.86]}, "guest_off_its_site_Å": 0.01, "largest_move_of_a_host_atom_Å": 0.14, "the_cell's_moment_μB": 1, "moment_on_the_guest_μB": 0.81, "highest_filled_orbital": {"eV": 2.27, "percent_on_the_guest": 72}, "lowest_empty_orbital": {"eV": 2.75, "percent_on_the_guest": 74}}, "+2": {"no_atom_moved_in_this_functional": true, "nearest_atoms_Å": {"O": [1.91, 1.92, 1.92, 1.92]}, "guest_off_its_site_Å": 0.01, "largest_move_of_a_host_atom_Å": 0.07, "the_cell's_moment_μB": 2, "moment_on_the_guest_μB": 1.67, "highest_filled_orbital": {"eV": 2.57, "percent_on_the_guest": 76}, "lowest_empty_orbital": {"eV": 4.86, "percent_on_the_guest": 85}}, "+1": {"nearest_atoms_Å": {"O": [1.92, 1.92, 1.92, 2.29]}, "guest_off_its_site_Å": 0.33, "largest_move_of_a_host_atom_Å": 0.09, "the_cell's_moment_μB": 3, "moment_on_the_guest_μB": 2.37, "highest_filled_orbital": {"eV": 3.63, "percent_on_the_guest": 70}, "lowest_empty_orbital": {"eV": 5.14, "percent_on_the_guest": 76}}, "0": {"nearest_atoms_Å": {"O": [1.94, 2.05, 2.06, 2.3]}, "guest_off_its_site_Å": 0.33, "largest_move_of_a_host_atom_Å": 0.25, "the_cell's_moment_μB": 4, "moment_on_the_guest_μB": 3.02, "highest_filled_orbital": {"eV": 4.38, "percent_on_the_guest": 79}, "lowest_empty_orbital": {"eV": 5.61, "percent_on_the_guest": 77}}, "-1": {"is_settled": false, "nearest_atoms_Å": {"O": [1.93, 1.98, 2.25, 2.27]}, "guest_off_its_site_Å": 0.44, "largest_move_of_a_host_atom_Å": 0.99, "the_cell's_moment_μB": 3, "moment_on_the_guest_μB": 2.25, "highest_filled_orbital": {"eV": 4.15, "percent_on_the_guest": 79}, "lowest_empty_orbital": {"eV": 5.19, "percent_on_the_guest": 83}}, "-2": {"nearest_atoms_Å": {"O": [2.0, 2.1, 2.33, 2.33]}, "guest_off_its_site_Å": 0.52, "largest_move_of_a_host_atom_Å": 1.15, "the_cell's_moment_μB": 4, "moment_on_the_guest_μB": 3.04, "highest_filled_orbital": {"eV": 4.85, "percent_on_the_guest": 84}, "lowest_empty_orbital": {"eV": 6.64, "percent_on_the_guest": 73}}}}, "HSE06": {"moments_and_shares": "Hirshfeld's and Voronoi's, in our DFT code", "nearest_atoms_of_the_replaced_atom_Å": {"O": [1.94, 1.94, 1.94, 1.94]}, "by_charge": {"+4": {"nearest_atoms_Å": {"O": [1.77, 1.77, 1.77, 1.77]}, "guest_off_its_site_Å": 0.0, "largest_move_of_a_host_atom_Å": 0.18, "the_cell's_moment_μB": 0, "highest_filled_orbital": {"eV": -0.11, "percent_on_the_guest": 0}, "lowest_empty_orbital": {"eV": 4.16, "percent_on_the_guest": 55}}, "+3": {"nearest_atoms_Å": {"O": [1.83, 1.84, 1.84, 1.84]}, "guest_off_its_site_Å": 0.01, "largest_move_of_a_host_atom_Å": 0.13, "the_cell's_moment_μB": 1, "moment_on_the_guest_μB": 0.72, "highest_filled_orbital": {"eV": 2.5, "percent_on_the_guest": 56}, "lowest_empty_orbital": {"eV": 4.32, "percent_on_the_guest": 59}}, "+2": {"nearest_atoms_Å": {"O": [1.9, 1.91, 1.91, 1.91]}, "guest_off_its_site_Å": 0.01, "largest_move_of_a_host_atom_Å": 0.07, "the_cell's_moment_μB": 2, "moment_on_the_guest_μB": 1.51, "highest_filled_orbital": {"eV": 2.75, "percent_on_the_guest": 60}, "lowest_empty_orbital": {"eV": 6.26, "percent_on_the_guest": 54}}, "+1": {"nearest_atoms_Å": {"O": [1.91, 1.91, 1.91, 2.29]}, "guest_off_its_site_Å": 0.34, "largest_move_of_a_host_atom_Å": 0.08, "the_cell's_moment_μB": 3, "moment_on_the_guest_μB": 2.23, "highest_filled_orbital": {"eV": 3.9, "percent_on_the_guest": 54}, "lowest_empty_orbital": {"eV": 6.61, "percent_on_the_guest": 54}}, "0": {"nearest_atoms_Å": {"O": [1.93, 2.04, 2.04, 2.28]}, "guest_off_its_site_Å": 0.32, "largest_move_of_a_host_atom_Å": 0.23, "the_cell's_moment_μB": 4, "moment_on_the_guest_μB": 2.9, "highest_filled_orbital": {"eV": 4.76, "percent_on_the_guest": 57}, "lowest_empty_orbital": {"eV": 6.98, "percent_on_the_guest": 54}}, "-2": {"nearest_atoms_Å": {"O": [1.99, 2.08, 2.3, 2.3]}, "guest_off_its_site_Å": 0.49, "largest_move_of_a_host_atom_Å": 1.13, "the_cell's_moment_μB": 4, "moment_on_the_guest_μB": 2.93, "highest_filled_orbital": {"eV": 5.07, "percent_on_the_guest": 67}, "lowest_empty_orbital": {"eV": 7.88, "percent_on_the_guest": 35}}}}, "DD-RSH-CAM": {"moments_and_shares": "Hirshfeld's and Voronoi's, in our DFT code", "nearest_atoms_of_the_replaced_atom_Å": {"O": [1.95, 1.95, 1.95, 1.95]}, "by_charge": {"+4": {"nearest_atoms_Å": {"O": [1.75, 1.75, 1.75, 1.75]}, "guest_off_its_site_Å": 0.0, "largest_move_of_a_host_atom_Å": 0.2, "the_cell's_moment_μB": 0, "highest_filled_orbital": {"eV": -0.13, "percent_on_the_guest": 0}, "lowest_empty_orbital": {"eV": 6.57, "percent_on_the_guest": 56}}, "+3": {"nearest_atoms_Å": {"O": [1.83, 1.83, 1.83, 1.83]}, "guest_off_its_site_Å": 0.01, "largest_move_of_a_host_atom_Å": 0.13, "the_cell's_moment_μB": 1, "moment_on_the_guest_μB": 0.74, "highest_filled_orbital": {"eV": 2.53, "percent_on_the_guest": 56}, "lowest_empty_orbital": {"eV": 6.61, "percent_on_the_guest": 59}}, "+2": {"nearest_atoms_Å": {"O": [1.91, 1.91, 1.91, 1.91]}, "guest_off_its_site_Å": 0.01, "largest_move_of_a_host_atom_Å": 0.07, "the_cell's_moment_μB": 2, "moment_on_the_guest_μB": 1.55, "highest_filled_orbital": {"eV": 2.65, "percent_on_the_guest": 60}, "lowest_empty_orbital": {"eV": 8.54, "percent_on_the_guest": 54}}, "+1": {"nearest_atoms_Å": {"O": [1.91, 1.91, 1.91, 2.3]}, "guest_off_its_site_Å": 0.32, "largest_move_of_a_host_atom_Å": 0.08, "the_cell's_moment_μB": 3, "moment_on_the_guest_μB": 2.29, "highest_filled_orbital": {"eV": 4.21, "percent_on_the_guest": 56}, "lowest_empty_orbital": {"eV": 8.93, "percent_on_the_guest": 54}}, "0": {"nearest_atoms_Å": {"O": [1.94, 2.05, 2.05, 2.3]}, "guest_off_its_site_Å": 0.32, "largest_move_of_a_host_atom_Å": 0.22, "the_cell's_moment_μB": 4, "moment_on_the_guest_μB": 2.99, "highest_filled_orbital": {"eV": 5.15, "percent_on_the_guest": 57}, "lowest_empty_orbital": {"eV": 9.36, "percent_on_the_guest": 53}}, "-2": {"nearest_atoms_Å": {"O": [1.99, 2.09, 2.32, 2.32]}, "guest_off_its_site_Å": 0.49, "largest_move_of_a_host_atom_Å": 1.12, "the_cell's_moment_μB": 4, "moment_on_the_guest_μB": 3.03, "highest_filled_orbital": {"eV": 5.43, "percent_on_the_guest": 28}, "lowest_empty_orbital": {"eV": 10.13, "percent_on_the_guest": 14}}}}}, "structure": {"host": {"relaxed_in": "r²SCAN", "relaxed_by": "our DFT code", "origin_choice": 2, "cell": {"a": 8.085}, "sites": [["Mg", "8a", 0.125, 0.125, 0.125], ["Al", "16d", 0.5, 0.5, 0.5], ["O", "32e", 0.2636, 0.2636, 0.2636]], "starting_structure": "a measured one from the Crystallography Open Database"}, "defect_in_r²SCAN": {"supercell_vectors_Å": [[-8.085, -4.042, 4.042], [-4.042, 4.042, 8.085], [-4.042, 8.085, -4.042]], "the_16_nearest_atoms_from_the_guest_by_charge_Å": {"+4": [["O", -1.03, 1.02, -1.03], ["O", 1.02, -1.04, -1.01], ["O", -1.02, -1.03, 1.03], ["O", 1.02, 1.04, 1.02], ["O", 0.89, 0.87, -3.12], ["O", -3.12, 0.87, 0.89], ["O", 3.13, -0.87, 0.87], ["O", -3.12, -0.9, -0.88], ["O", -0.88, -0.9, -3.12], ["O", 0.87, -0.87, 3.13], ["O", 0.88, 3.14, -0.89], ["O", -0.89, 3.14, 0.88], ["O", 3.15, 0.91, -0.91], ["O", -0.91, 0.91, 3.15], ["O", -0.89, -3.17, -0.89], ["O", 0.9, -3.17, 0.9]], "+3": [["O", -1.05, 1.1, -1.05], ["O", 1.06, -1.1, -1.04], ["O", -1.04, -1.1, 1.06], ["O", 1.05, 1.11, 1.05], ["O", -3.11, 0.88, 0.9], ["O", -3.11, -0.89, -0.89], ["O", 0.9, 0.88, -3.11], ["O", -0.88, -0.89, -3.12], ["O", 3.13, -0.87, 0.89], ["O", 0.89, -0.87, 3.13], ["O", -0.89, 3.15, 0.89], ["O", 0.89, 3.15, -0.89], ["O", -0.91, 0.9, 3.14], ["O", 3.14, 0.9, -0.91], ["O", -0.89, -3.16, -0.89], ["O", 0.9, -3.16, 0.9]], "+2": [["O", -1.1, 1.1, -1.1], ["O", 1.12, 1.1, 1.11], ["O", 1.11, -1.12, -1.09], ["O", -1.09, -1.12, 1.11], ["O", -3.12, 0.88, 0.9], ["O", 0.9, 0.88, -3.12], ["O", -3.12, -0.9, -0.89], ["O", -0.89, 3.12, 0.9], ["O", -0.88, -0.9, -3.12], ["O", 0.9, 3.12, -0.89], ["O", 0.9, -0.9, 3.14], ["O", -0.89, 0.89, 3.14], ["O", 3.14, -0.9, 0.9], ["O", 3.15, 0.89, -0.9], ["O", -0.89, -3.15, -0.89], ["Al", -3.09, 1.0, -1.01]], "+1": [["O", 0.94, -1.38, -0.94], ["O", 0.94, 0.95, 1.38], ["O", -1.39, 0.94, -0.94], ["O", -1.32, -1.32, 1.32], ["Mg", 1.79, 1.81, -1.8], ["O", 0.7, 0.7, -2.99], ["O", 2.99, 0.71, -0.71], ["O", 0.7, 3.0, -0.7], ["Al", 2.92, -1.21, -0.83], ["Al", 0.83, -1.21, -2.92], ["Al", 2.92, 0.84, 1.21], ["Al", -1.22, 0.83, -2.92], ["Al", -1.22, 2.93, -0.83], ["Al", 0.83, 2.93, 1.21], ["O", 2.93, -1.07, 1.07], ["O", -1.08, -1.07, -2.94]], "0": [["O", 0.96, 1.39, 0.96], ["O", -1.44, -1.2, 0.84], ["O", 0.84, -1.2, -1.44], ["O", -1.38, 1.2, -1.39], ["Mg", 1.73, -1.92, 1.73], ["O", 0.66, -0.84, 2.95], ["O", 2.95, -0.84, 0.66], ["Al", 0.79, 1.09, 2.87], ["Al", 2.87, 1.09, 0.79], ["Al", -1.25, -0.99, 2.81], ["Al", 2.82, -0.99, -1.25], ["O", -1.12, 0.94, 2.89], ["O", 2.89, 0.93, -1.12], ["O", 0.66, -3.15, 0.66], ["Al", -1.26, -3.06, 0.77], ["Al", 0.77, -3.06, -1.26]], "-1, not settled": [["O", -1.37, -0.19, -1.35], ["O", 1.27, 0.8, 1.3], ["O", 1.18, -1.58, -1.1], ["O", -1.11, -1.58, 1.21], ["Al", -0.8, 2.53, -0.78], ["Mg", 1.93, 1.52, -1.86], ["Mg", -1.88, 1.52, 1.94], ["O", 1.11, 2.88, -0.72], ["O", -0.73, 2.87, 1.12], ["Al", -0.98, 0.44, -3.04], ["Al", -3.05, 0.44, -0.96], ["Al", 1.16, 2.78, 1.18], ["O", 0.94, 0.39, -3.14], ["O", -3.15, 0.39, 0.96], ["O", 3.21, 0.49, -0.8], ["O", -0.82, 0.49, 3.23]], "-2": [["O", -1.4, -0.34, -1.39], ["O", 1.39, 0.76, 1.39], ["O", -1.05, -1.63, 1.29], ["O", 1.29, -1.63, -1.05], ["Al", -0.72, 2.46, -0.72], ["Mg", 1.96, 1.45, -1.77], ["Mg", -1.77, 1.45, 1.96], ["Al", -0.9, 0.39, -2.97], ["Al", -2.97, 0.39, -0.9], ["O", 1.2, 2.85, -0.65], ["O", -0.65, 2.85, 1.2], ["Al", 1.23, 2.69, 1.23], ["O", 1.02, 0.34, -3.1], ["O", -3.1, 0.33, 1.02], ["O", 3.29, 0.44, -0.74], ["O", -0.74, 0.44, 3.29]]}}}, "notes": {"on all the methods": ["Charges from +4 to −4 were calculated, in a supercell of 84 atoms whose images lie 9.9 Å apart. There, at one mean-value k-point, away from Γ, VASP relaxed 121 defect structures with PBEsol, and then, with r²SCAN, the best at each charge that the defect held. A relaxation stops, often at its first step in the second functional, once it is predicted to gain under 4 meV more in the first or 8 meV in the second (16 after its first step), and that gain is counted. One that runs out of steps may have up to 50 meV left. The size correction (after Kumagai and Oba) uses a static permittivity of 8.0. Of the structures in PBEsol, 60 began from random distortions, at charges of +4, +3, +2, +1, 0, −1 and −2. Where PBEsol left other forms near the best there, the lowest few were relaxed in r²SCAN too. Last, 14 in PBEsol began from the best structure of a nearby charge. That stage, with its finds carried to nearby charges, lowered the first supercell's own state by 0.17 eV at +1. Since the first supercell's size can decide between close structures, one more of them, at a charge of +4, was relaxed in r²SCAN in a larger one too. No clearly lower state came of that.", "Only the nearest neighbours are listed, so longer bonds may be left out.", "Every value leaves out spin–orbit coupling, which in r²SCAN hardly changes the host's gap. It is strong in the 5d shell of W, so any level or spin that involves that shell is less sure.", "The host was relaxed with its symmetry kept. On a coarser k-mesh that both codes took, VASP's gap with the supercell's PAW files differs from our DFT code's in HSE06 by −0.018 eV (−0.3%), and in DD-RSH-CAM by −0.079 eV (−0.9%). The conduction-band bottom is set by our DFT code's gap, so depths below it from VASP's cells would change by as much against VASP's own.", "DD-RSH-CAM's share of exact exchange comes from the electronic permittivity in r²SCAN, and wasn't made self-consistent. Fitted to the screening in the random-phase approximation on r²SCAN's bands, its inverse range is 1.50 Å⁻¹.", "The search can still miss a lower structure. In 91 settled defects of a random sample, twelve further random starting structures at each charge that they held lowered the least energy at some Fermi level by over 0.1 eV in 11, in r²SCAN's first supercell. The median of those falls was 0.4 eV (17% of the gap), and the largest 1.9 eV. Counting unstable charges too, 27 of 424 states fell by over 0.1 eV. This record's values include no such further random structures.", "At a charge of +1, the stage with random starts replaced the search's earlier state, for a gain of under 0.5 eV. That earlier state didn't go on to any larger supercell or hybrid, where it could be the lower. ", "To scale any error here, 0.1 eV is 1.4% of this crystal's gap in HSE06. The tests and other runs of ours that the methods' notes cite mostly used earlier builds of the programs."], "on r²SCAN": ["Aligned by the mean electrostatic potential, HSE06's valence-band top lies 0.86 eV below r²SCAN's, and its conduction-band bottom 0.11 eV above r²SCAN's, whose gap is 6.20 eV with the supercell's settings. Unless it is said below, a deep level stays put while those edges move, so its depth changes by that edge's shift.", "With r²SCAN, VASP also relaxed the states that are stable or nearly so in a larger supercell, of 182 atoms whose images lie 12.8 Å apart, and corrected them likewise. That changed their energies by +0.16 eV at +4, +0.10 eV at +3, +0.03 eV at +2, +0.01 eV at +1, −0.03 eV at 0, +0.13 eV at −1 and +0.15 eV at −2. The results include those changes, while the structures and the relaxation that follows a capture are the first cell's. Any other charge takes the change of the nearest one that was repeated. Counting from the valence-band top, the first cell alone gave (+4/+3) at 1.87 eV; (+3/+2) at 2.40 eV; (+2/+1) at 4.52 eV; (+1/0) at 5.48 eV; (0/−1) at 6.31 eV; (−1/−2) at 6.52 eV. A still larger cell might move (0/−1) by up to as much again, either way.", "At a charge of +4, it has 4 O at 1.78 Å, where Mg had 4 O at 1.94 Å. At a charge of +3, with one unpaired electron and 84% of the atoms' spin on one W, it has 4 O at 1.85 Å, where Mg had 4 O at 1.94 Å. At a charge of +2, with two unpaired electrons and 87% of the atoms' spin on one W, it has 4 O at 1.92 Å, where Mg had 4 O at 1.94 Å. At a charge of +1, with three unpaired electrons and 88% of the atoms' spin on one W, it has 4 O at 1.92 to 2.29 Å, where Mg had 4 O at 1.94 Å, and lies 0.3 Å off the site. At a charge of 0, with four unpaired electrons and 88% of the atoms' spin on one W, it has 4 O at 1.94 to 2.30 Å, where Mg had 4 O at 1.94 Å, and lies 0.3 Å off the site.", "At a charge of +1 the defect can capture a hole from the valence-band top, which frees 4.51 eV. The atoms then move, by 4.4 amu^½ Å in mass-weighted distance, and give 1.69 eV to phonons, so the emission peaks at 2.82 eV. Of that relaxation, 0.46 eV is the correction for the cell's size, mostly for the ions' polarisation beyond it. The motion and its forces are only those within the cell. By the forces that set off that motion, the phonons' mean energy is 64 meV, and so the Huang–Rhys factor is 26. That makes the band 0.78 eV wide at half its height in the cold, and 0.84 eV at 300 K. The two states' parabolas cross 1.2 eV up, which is the classical barrier to capture without light. Any error in HSE06's gap passes into these energies. Stiff modes rule the phonons' mean energy, so the Huang–Rhys factor is a lower bound. This isn't the light of a transition within W's own d or f shells, which wasn't calculated. The hole is taken from its band's edge, though by this method it first traps itself in this crystal, by 0.67 eV, which would lower the zero-phonon line by as much. In our tests of an earlier version of this method in GaN, emission peaks were 0.15 to 0.9 eV too low, or 4 to 26% of its gap.", "Where W has a partly filled d or f shell, its levels are less sure, since r²SCAN misplaces such a shell. The spin isn't settled, since in the first supercell, with five unpaired electrons the charge of −1 lies only about 0.12 eV higher than with three.", "With the Fermi level at the valence-band top, the formation energy is 34.93 eV at a charge of −4. By these runs that charge is never stable, and in a larger cell the defect may not keep it.", "O₂ is taken as no richer than at 1000 K and 1 bar, and all else is at 0 K. With the Fermi level less than 2.11 eV above the valence-band top its energy is below zero, so it would form until it had pushed the Fermi level back.", "The size correction reaches 4.1 eV in the first supercell, so the energy at a charge of +4, +3 and −3 is less sure. The charge −1 is stable by only 0.04 eV, which is within this method's error, so it may not be stable at all. Its structure at a charge of −1 and −2 isn't described here, and may differ by bonds that are broken or made. HSE06 often makes so wide a gap too narrow, by a few tenths of an eV or, in the widest, by over 2 eV, so levels may lie further from one edge or both than is given, and one just inside the true gap may be missed. The edges' error also passes into the formation energies of charged states, and of those with a shallow or localised carrier.", "The chemical potentials rest on energies at 0 K in r²SCAN, by our DFT code, of the elements, the host and any competing phases, each relaxed within its symmetry and searched for lower magnetic states in small cells. Those phases were picked from lists of known and predicted crystals by earlier calculations and learned potentials' estimates, so one may have been missed. Unmeasured cells that seem to be only the host with a little of the guest weren't counted."], "on HSE06": ["Our DFT code then relaxed the perfect cell and eleven of the defect's structures in HSE06, on the same lattice. The perfect cell's atoms hardly moved. The valence-band top and the gap of 7.18 eV are HSE06's by our DFT code for the crystal's own cell, whose atoms were relaxed likewise, but on a k-mesh and with its symmetry kept. That hardly changed the gap.", "At each structure's end our DFT code searched for a lower electronic state, with the net spin free. The atoms were held in that search, so it can miss a state that is lower only once they have moved. For the states that count it found none more than 0.03 eV lower.", "At a charge of −1 the defect was also relaxed from the structure and spin that it has in DD-RSH-CAM, which gave no clearly lower state that it holds tightly.", "With r²SCAN, VASP also relaxed the states that are stable or nearly so in a larger supercell, of 182 atoms whose images lie 12.8 Å apart, and corrected them likewise. That changed their energies by +0.16 eV at +4, +0.10 eV at +3, +0.03 eV at +2, +0.01 eV at +1, −0.03 eV at 0, +0.13 eV at −1 and +0.15 eV at −2. HSE06 wasn't run in that cell, and its energies at those charges are given the same changes. A still larger cell might move a level by up to as much again, either way. Any other charge takes the change of the nearest one that was repeated.", "As the Fermi level rises through the gap, the defect's charge goes from +4 to +3, then +2, then +1, then 0, then −2. (+4/+3) lies 1.77 eV above the valence-band top and 5.41 eV below the conduction-band bottom. (+3/+2) lies 2.35 eV above the valence-band top and 4.84 eV below the conduction-band bottom. (+2/+1) lies 4.40 eV above the valence-band top and 2.78 eV below the conduction-band bottom. (+1/0) lies 5.42 eV above the valence-band top and 1.76 eV below the conduction-band bottom. (0/−2) lies 6.43 eV above the valence-band top and 0.75 eV below the conduction-band bottom. It takes more than one electron at once, but there the charge −1 lies 0.01 eV higher, so near that a negative U isn't shown.", "Counting from the valence-band top, the study from r²SCAN's energies, in the same gap, has (+4/+3) at 1.81 eV; (+3/+2) at 2.33 eV; (+2/+1) at 4.51 eV; (+1/0) at 5.44 eV; (0/−1) at 6.46 eV; (−1/−2) at 6.55 eV.", "At a charge of +4, it has 4 O at 1.77 Å, where Mg had 4 O at 1.94 Å. At a charge of +3, with one unpaired electron and 72% of the atoms' spin on one W, it has 4 O at 1.84 Å, where Mg had 4 O at 1.94 Å. At a charge of +2, with two unpaired electrons and 76% of the atoms' spin on one W, it has 4 O at 1.91 Å, where Mg had 4 O at 1.94 Å. At a charge of +1, with three unpaired electrons and 74% of the atoms' spin on one W, it has 4 O at 1.91 to 2.29 Å, where Mg had 4 O at 1.94 Å, and lies 0.3 Å off the site. At a charge of 0, with four unpaired electrons and 73% of the atoms' spin on one W, it has 4 O at 1.93 to 2.28 Å, where Mg had 4 O at 1.94 Å, and lies 0.3 Å off the site.", "The defect's own relaxation in HSE06 gained 0.01 eV at +4, 0.03 eV at +3, 0.00 eV at +2, 0.02 eV at +1, 0.02 eV at 0, 0.01 eV at −1, 0.03 eV at −2, 0.01 eV at −3 and 0.01 eV at −4.", "At a charge of +1 the defect can capture a hole from the valence-band top, which frees 4.40 eV. The atoms then move, by 4.5 amu^½ Å in mass-weighted distance, and give 1.72 eV to phonons, so the emission peaks at 2.68 eV. Of that relaxation, 0.48 eV is the correction for the cell's size, mostly for the ions' polarisation beyond it. The motion and its forces are only those within the cell. By the forces that set off that motion, the phonons' mean energy is 65 meV, and so the Huang–Rhys factor is 26. That makes the band 0.79 eV wide at half its height in the cold, and 0.85 eV at 300 K. The two states' parabolas cross 1.0 eV up, which is the classical barrier to capture without light. Any error in HSE06's gap passes into these energies. Stiff modes rule the phonons' mean energy, so the Huang–Rhys factor is a lower bound. This isn't the light of a transition within W's own d or f shells, which wasn't calculated. This hybrid's light, as it's calculated here, wasn't checked against measurement.", "Where W has a partly filled d or f shell, its levels are less sure, since its starting structures and spins come from semilocal functionals, and a hybrid too can misplace such a shell.", "HSE06 often makes so wide a gap too narrow, by a few tenths of an eV or, in the widest, by over 2 eV, so levels may lie further from one edge or both than is given, and one just inside the true gap may be missed."], "on DD-RSH-CAM": ["Our DFT code then relaxed the perfect cell and eleven of the defect's structures in DD-RSH-CAM, on the same lattice. The perfect cell's atoms moved by up to 0.01 Å, which gained 0.05 eV, and the defect's structures were given the same moves beforehand. The valence-band top and the gap of 9.24 eV are DD-RSH-CAM's by our DFT code for the crystal's own cell, whose atoms were relaxed likewise, but on a k-mesh and with its symmetry kept. That narrowed the gap by 0.02 eV. DD-RSH-CAM's share of exact exchange falls from 100% at short range to 34% at long range, which is the inverse of the crystal's electronic permittivity, and is half way between at 0.3 Å.", "At each structure's end our DFT code searched for a lower electronic state, with the net spin free. The atoms were held in that search, so it can miss a state that is lower only once they have moved. For the states that count it found none more than 0.03 eV lower.", "With r²SCAN, VASP also relaxed the states that are stable or nearly so in a larger supercell, of 182 atoms whose images lie 12.8 Å apart, and corrected them likewise. That changed their energies by +0.16 eV at +4, +0.10 eV at +3, +0.03 eV at +2, +0.01 eV at +1, −0.03 eV at 0, +0.13 eV at −1 and +0.15 eV at −2. DD-RSH-CAM wasn't run in that cell, and its energies at those charges are given the same changes. A still larger cell might move a level by up to as much again, either way. Any other charge takes the change of the nearest one that was repeated.", "As the Fermi level rises through the gap, the defect's charge goes from +4 to +3, then +2, then +1, then 0, then −2. (+4/+3) lies 3.01 eV above the valence-band top and 6.22 eV below the conduction-band bottom. (+3/+2) lies 3.45 eV above the valence-band top and 5.79 eV below the conduction-band bottom. (+2/+1) lies 5.76 eV above the valence-band top and 3.48 eV below the conduction-band bottom. (+1/0) lies 6.76 eV above the valence-band top and 2.48 eV below the conduction-band bottom. (0/−2) lies 7.93 eV above the valence-band top and 1.31 eV below the conduction-band bottom. It takes more than one electron at once, but there the charge −1 lies 0.00 eV higher, so near that a negative U isn't shown.", "Counting from the valence-band top, the study from r²SCAN's energies, in HSE06's gap of 7.2 eV, has (+4/+3) at 1.81 eV; (+3/+2) at 2.33 eV; (+2/+1) at 4.51 eV; (+1/0) at 5.44 eV; (0/−1) at 6.46 eV; (−1/−2) at 6.55 eV. That puts (+4/+3) 5.37 eV, (+3/+2) 4.85 eV, (+2/+1) 2.68 eV, (+1/0) 1.74 eV, (0/−1) 0.72 eV and (−1/−2) 0.64 eV below HSE06's conduction-band bottom.", "At a charge of +4, it has 4 O at 1.75 Å, where Mg had 4 O at 1.95 Å. At a charge of +3, with one unpaired electron and 74% of the atoms' spin on one W, it has 4 O at 1.83 Å, where Mg had 4 O at 1.95 Å. At a charge of +2, with two unpaired electrons and 77% of the atoms' spin on one W, it has 4 O at 1.91 Å, where Mg had 4 O at 1.95 Å. At a charge of +1, with three unpaired electrons and 76% of the atoms' spin on one W, it has 4 O at 1.91 to 2.30 Å, where Mg had 4 O at 1.95 Å, and lies 0.3 Å off the site. At a charge of 0, with four unpaired electrons and 75% of the atoms' spin on one W, it has 4 O at 1.94 to 2.30 Å, where Mg had 4 O at 1.95 Å, and lies 0.3 Å off the site.", "The defect's own relaxation in DD-RSH-CAM gained 0.12 eV at +4, 0.10 eV at +3, 0.02 eV at +2, 0.03 eV at +1, 0.04 eV at 0, 0.04 eV at −1, 0.05 eV at −2, 0.05 eV at −3 and 0.04 eV at −4.", "At a charge of +1 the defect can capture a hole from the valence-band top, which frees 5.76 eV. The atoms then move, by 4.3 amu^½ Å in mass-weighted distance, and give 1.85 eV to phonons, so the emission peaks at 3.91 eV. Of that relaxation, 0.50 eV is the correction for the cell's size, mostly for the ions' polarisation beyond it. The motion and its forces are only those within the cell. By the forces that set off that motion, the phonons' mean energy is 67 meV, and so the Huang–Rhys factor is 28. That makes the band 0.83 eV wide at half its height in the cold, and 0.89 eV at 300 K. The two states' parabolas cross 2.1 eV up, which is the classical barrier to capture without light. Any error in DD-RSH-CAM's gap passes into these energies. Stiff modes rule the phonons' mean energy, so the Huang–Rhys factor is a lower bound. This isn't the light of a transition within W's own d or f shells, which wasn't calculated. This hybrid's light, as it's calculated here, wasn't checked against measurement.", "Where W has a partly filled d or f shell, its levels are less sure, since its starting structures and spins come from semilocal functionals, and a hybrid too can misplace such a shell.", "In our tests on oxides of Zn, Cd or main-group metals, DD-RSH-CAM's gap was usually wider than the measured one, in nine of them by 0.7 eV on average. So this gap may be too wide, and levels may lie nearer one edge or both than is given."]}, "run_times": ["HSE06 single point, with a search for lower states, in our DFT code, 2 runs (84 atoms): 163 to 237 s each on 8 vCPUs (AMD EPYC).", "HSE06 relaxation, with a search for lower states, in our DFT code, 12 runs (84 atoms): 75 to 2,176 s each on 8 vCPUs (AMD EPYC, Intel Xeon).", "HSE06 band edges of the host in our DFT code (14 atoms): 12 s on 16 vCPUs (AMD EPYC).", "HSE06 relaxation of the host's own cell in our DFT code (14 atoms): 20 s on 8 vCPUs (AMD EPYC).", "HSE06 band edges of the host in our DFT code (14 atoms): 80 s on 8 vCPUs (Intel Xeon).", "DD-RSH-CAM single point, with a search for lower states, in our DFT code, 2 runs (84 atoms): 335 to 664 s each on 8 vCPUs (AMD EPYC, Intel Xeon).", "DD-RSH-CAM relaxation, with a search for lower states, in our DFT code, 12 runs (84 atoms): 305 to 5,549 s each on 8 vCPUs (AMD EPYC, Intel Xeon).", "DD-RSH-CAM band edges of the host in our DFT code (14 atoms): 18 s on 16 vCPUs (AMD EPYC).", "DD-RSH-CAM relaxation of the host's own cell in our DFT code (14 atoms): 108 s on 8 vCPUs (Intel Xeon).", "DD-RSH-CAM band edges of the host in our DFT code (14 atoms): 52 s on 8 vCPUs (AMD EPYC).", "HSE06 single point of a reference in our DFT code, 2 runs (1 to 2 atoms): 19 to 24 s each on 8 vCPUs (AMD EPYC).", "r²SCAN single point, with a search for lower states, in our DFT code, 8 runs (84 atoms): 34 to 188 s each on 8 vCPUs (AMD EPYC, Intel Xeon).", "r²SCAN single point of a reference in our DFT code, 2 runs (1 to 2 atoms): 4 s each on 8 vCPUs (AMD EPYC).", "G₀W₀ of the host in our DFT code (14 atoms): 7 s on 16 vCPUs (AMD EPYC).", "G₀W₀ of a doped supercell in our DFT code (84 atoms): 51 s on 16 vCPUs (AMD EPYC)."]}